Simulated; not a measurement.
{"material": "amorphous SiO₂/largely crystalline HfO₂ with an oxide layer of 75% Sr and 25% Tc", "family": "dipole layers between amorphous silica and largely crystalline hafnia", "design": {"dopant": "Tc", "codopant": "Sr", "share": 75}, "added_cations_1e14_per_cm2": {"Sr": 5.44, "Tc": 1.81}, "method": "Learned potentials made this structure. NEP89 quenched the two films, and PET-MAD relaxed them, and then, with every mass set to 25 u, melted the middle of the stack at 5000 K, held it at 3200 K for 4.5 ps, cooled it to 1400 K in 9 ps and then to 100 K, and relaxed it. r²SCAN at 500 eV (PAW, Γ point, dipole correction) then relaxed it for up to 12 steps, towards 0.12 eV/Å. Atoms tagged 0 stayed where the potentials put them, and those tagged 2 moved as one body. The undoped stacks' and crystalline oxides' values were calculated beforehand in the DFT code, with the same PAW files. A threshold shift is the vacuum step of a blank, which is the same stack with a layer of HfO₂, less this stack's. In trials with Tc alone, no chain of bonds joined the silica to the hafnia in 8 of 11 cells. The shift of such a cell is that of two separate faces with the oxide between them, and not of a bonded gate stack.", "check_against_measurements": "This method missed its check: for six elements, differences between mean shifts were 0.32 V off, where 0.25 was allowed and predicting no change gives 0.44. That supports a large change's direction, and not its size. The other quantities are unchecked. Measured with Sr alone, in other stacks: the most negative of five caps of unknown dose (Kirsch et al., Applied Physics Letters, 2008), whose shifts were 0.25 to 0.6 V in size (Sivasubramani et al., VLSI Symposium 2007). No measured shift was compared for Tc.", "limits": "There is no silicon channel, gate metal or fixed charge, and the layer was put at the interface by hand. The potentials have no explicit long-range electrostatics. PET-MAD's energies favour large dipoles more than r²SCAN's do, so it probably exaggerates differences between layers. The slab's free faces can set its gap. The melt's height is fixed by an assumed volume for each oxide, which the added thickness mostly repeats.", "note": "This is one small glass. Its step scatters from glass to glass by 0.6 to 1.2 V, depending on the layer, so only the mean of many is a prediction. A state's shares are as the DFT code divides it among the atoms, and another division would give other shares.", "zero_of_the_shifts": "The blank only adds HfO₂ to HfO₂, which should shift nothing, yet its vacuum step lies 0.26 ± 0.05 V from that of the stack with no layer, for an unknown cause. So the zero of these shifts is unsure by about that much, and those from the blank were mostly more negative than the measured ones.", "threshold_shift_of_all_cells_V": {"mean": -0.883, "standard_error": 0.09, "cells": 110, "mean_from_the_stack_with_no_layer": -0.602}, "left_out_of_the_mean_because": "the gap was under 0.2 eV", "r2SCAN": {"vacuum_step_hafnia_less_silica_eV": -0.927, "slab_gap_eV": 0.067, "highest_filled_state_shares": {"Si": 0.03, "O": 0.95, "Hf": 0.0, "Sr": 0.01, "Tc": 0.0}, "lowest_empty_state_shares": {"Si": 0.0, "O": 0.48, "Hf": 0.03, "Sr": 0.0, "Tc": 0.48}, "threshold_shift_V": -1.048, "largest_force_left_eV_per_angstrom": 0.12, "dopants": {"Sr": {"effective_coordination_number": 5.5, "oxygen_bond_angstrom": 2.542, "share_of_its_oxygens_on_Si": 0.58, "share_of_its_oxygens_on_Hf": 0.58}, "Tc": {"effective_coordination_number": 4.27, "oxygen_bond_angstrom": 1.764, "share_of_its_oxygens_on_Si": 0.11, "share_of_its_oxygens_on_Hf": 0.44}}, "Si_O_Si_bridges": 41, "oxygens_on_one_Si": 14, "O_O_bonds": 0}, "structure_from_the_learned_potentials": {"cell_angstrom": [10.5, 10.5, 30.0], "elements": "Si Si O O O Si O Si Si O O Si O O Si O O O O O O Si O O Si Si Si Si O O O Si O O O O Si O Si O O O O O Si O O O Si O O Si O Si O O Si O O O Si O Si O O O O O Si O Si O O O O Hf O Hf O Hf O O Hf O Hf Hf O O Hf O O O Hf O Hf O Hf O O O Hf O Hf O Hf Hf O Hf O O O O O O O O O O O O Hf O O O O Hf Hf O O Hf O O O Hf Hf Hf O Hf O O Hf O O O O Sr O Sr O Sr O O O Sr O O Sr O O Tc O O Tc Sr O", "tags": "011011000100011110110110101111011001110111111100100100111010000011000100212111112222122221121212211111221112212111212121221212121222212221112211111111111111111111111", "positions_angstrom": [[5.265, 9.789, 6.382], [7.63, 5.696, 9.419], [3.11, 4.17, 12.527], [4.364, 3.748, 6.787], [9.688, 2.857, 11.232], [4.693, 4.13, 15.2], [2.082, 4.79, 7.438], [4.171, 7.804, 8.396], [0.012, 1.104, 7.109], [3.356, 9.607, 12.042], [4.382, 6.175, 8.115], [0.307, 8.926, 6.118], [2.952, 1.602, 7.592], [10.094, 9.73, 14.992], [10.195, 9.41, 10.899], [8.169, 2.267, 15.482], [8.61, 7.346, 15.367], [5.263, 8.869, 7.76], [1.687, 8.293, 14.438], [1.781, 0.299, 13.7], [6.665, 4.502, 8.908], [2.799, 9.444, 10.53], [1.773, 2.918, 9.35], [0.81, 10.486, 6.221], [0.782, 9.46, 13.875], [8.231, 9.89, 6.355], [1.873, 5.308, 12.603], [8.754, 8.918, 15.629], [2.026, 1.832, 17.164], [6.344, 7.684, 13.002], [0.596, 0.721, 8.608], [8.526, 1.644, 11.311], [1.717, 4.334, 17.082], [3.448, 6.298, 5.747], [4.139, 8.991, 5.456], [8.68, 5.162, 10.561], [3.348, 0.341, 13.155], [7.45, 2.191, 10.194], [2.056, 1.378, 8.926], [1.218, 9.2, 10.347], [9.352, 8.333, 9.951], [2.381, 7.062, 20.415], [7.529, 9.897, 15.146], [5.348, 3.507, 11.17], [10.084, 4.289, 10.528], [3.765, 1.686, 12.353], [1.498, 8.148, 5.327], [10.365, 4.466, 8.914], [1.877, 3.067, 16.045], [6.758, 9.815, 5.696], [2.825, 8.132, 7.537], [6.197, 3.149, 9.825], [8.307, 6.558, 8.207], [2.994, 7.885, 5.93], [3.794, 8.313, 9.882], [2.952, 0.437, 9.865], [4.363, 3.188, 12.467], [8.932, 0.849, 6.746], [8.935, 7.185, 12.455], [9.318, 9.075, 5.429], [3.603, 5.219, 7.007], [0.397, 2.699, 6.999], [4.455, 2.186, 7.394], [5.073, 0.924, 6.557], [2.548, 6.664, 12.171], [0.723, 4.87, 11.449], [5.297, 2.321, 8.793], [10.45, 8.149, 7.536], [1.056, 3.74, 8.108], [6.774, 6.671, 10.464], [9.045, 8.014, 8.366], [8.076, 9.159, 7.788], [2.052, 5.81, 24.613], [4.457, 10.493, 14.259], [9.048, 5.81, 24.61], [9.021, 8.658, 19.232], [3.31, 3.267, 15.314], [1.905, 8.746, 19.169], [0.281, 10.007, 19.003], [7.364, 0.786, 20.535], [9.041, 3.0, 24.669], [2.046, 0.559, 24.619], [0.299, 1.851, 24.247], [0.303, 0.598, 22.664], [9.041, 3.374, 19.507], [9.054, 9.689, 23.15], [9.052, 0.561, 24.621], [0.298, 3.324, 22.861], [3.8, 7.1, 24.246], [5.75, 1.931, 20.267], [3.805, 5.211, 18.858], [5.549, 8.25, 24.673], [7.248, 5.948, 20.445], [5.545, 0.559, 24.606], [3.941, 0.959, 20.479], [7.307, 0.592, 22.663], [2.05, 4.437, 23.142], [5.367, 4.786, 21.018], [8.946, 4.704, 21.061], [9.101, 9.886, 20.967], [5.889, 2.667, 18.088], [5.26, 8.406, 17.3], [9.045, 4.435, 23.144], [7.286, 5.846, 22.663], [0.273, 6.094, 20.523], [5.633, 8.757, 19.137], [7.333, 4.543, 18.985], [5.543, 4.44, 23.146], [2.052, 3.002, 24.67], [7.257, 7.351, 18.951], [2.05, 8.252, 24.672], [10.426, 9.231, 12.492], [3.805, 9.97, 19.117], [9.026, 9.1, 17.228], [7.304, 8.57, 22.861], [9.058, 1.974, 20.946], [5.545, 5.808, 24.624], [8.991, 7.122, 20.704], [3.788, 0.59, 22.658], [2.265, 8.451, 17.334], [5.55, 9.681, 23.142], [5.542, 3.0, 24.67], [1.946, 9.91, 21.034], [3.801, 8.566, 22.853], [5.575, 9.996, 21.041], [3.795, 1.85, 24.239], [1.929, 3.15, 18.8], [3.797, 3.314, 22.845], [2.322, 4.646, 20.973], [7.299, 7.099, 24.248], [0.303, 8.57, 22.851], [0.304, 5.847, 22.658], [7.292, 3.32, 22.851], [0.349, 0.79, 20.567], [0.302, 7.104, 24.241], [2.051, 9.688, 23.144], [3.804, 5.843, 22.662], [6.796, 1.19, 14.805], [2.092, 1.915, 20.525], [3.936, 2.486, 18.81], [7.295, 1.853, 24.242], [9.055, 8.25, 24.673], [0.577, 2.652, 15.245], [0.254, 4.603, 19.25], [5.624, 4.009, 16.561], [9.527, 3.587, 13.852], [0.264, 7.44, 19.002], [9.944, 1.042, 16.799], [7.899, 1.576, 12.788], [6.536, 6.481, 16.56], [0.114, 2.154, 18.918], [4.665, 5.7, 14.926], [7.323, 5.129, 13.054], [0.948, 6.679, 16.087], [5.767, 1.325, 16.637], [1.07, 5.212, 14.001], [3.884, 7.667, 13.713], [5.316, 3.254, 13.863], [7.778, 1.984, 18.66], [3.81, 5.756, 20.438], [5.106, 7.141, 20.391], [9.315, 0.299, 10.792], [7.396, 6.612, 12.23], [3.698, 10.323, 16.594], [7.294, 9.9, 19.098]]}, "structure_after_r2SCAN": {"cell_angstrom": [10.5, 10.5, 30.0], "elements": "Si Si O O O Si O Si Si O O Si O O Si O O O O O O Si O O Si Si Si Si O O O Si O O O O Si O Si O O O O O Si O O O Si O O Si O Si O O Si O O O Si O Si O O O O O Si O Si O O O O Hf O Hf O Hf O O Hf O Hf Hf O O Hf O O O Hf O Hf O Hf O O O Hf O Hf O Hf Hf O Hf O O O O O O O O O O O O Hf O O O O Hf Hf O O Hf O O O Hf Hf Hf O Hf O O Hf O O O O Sr O Sr O Sr O O O Sr O O Sr O O Tc O O Tc Sr O", "tags": "011011000100011110110110101111011001110111111100100100111010000011000100212111112222122221121212211111221112212111212121221212121222212221112211111111111111111111111", "positions_angstrom": [[5.265, 9.789, 6.382], [7.62, 5.7, 9.413], [3.155, 4.4, 12.361], [4.364, 3.748, 6.787], [9.679, 2.846, 11.2], [4.615, 4.272, 14.993], [2.082, 4.79, 7.438], [4.171, 7.804, 8.396], [0.012, 1.104, 7.109], [3.37, 9.706, 11.975], [4.382, 6.175, 8.115], [0.307, 8.926, 6.118], [2.952, 1.602, 7.592], [10.2, 9.696, 14.926], [10.227, 9.419, 10.86], [7.994, 2.508, 15.267], [8.474, 7.457, 15.097], [5.263, 8.869, 7.76], [1.907, 8.443, 14.366], [1.881, 0.402, 13.674], [6.665, 4.502, 8.908], [2.802, 9.443, 10.481], [1.774, 2.917, 9.352], [0.81, 10.486, 6.221], [0.906, 9.536, 13.807], [8.231, 9.89, 6.355], [1.841, 5.457, 12.482], [8.723, 9.002, 15.413], [1.915, 2.0, 16.84], [6.482, 7.974, 12.86], [0.596, 0.721, 8.608], [8.52, 1.641, 11.23], [1.519, 4.472, 16.713], [3.448, 6.298, 5.747], [4.139, 8.991, 5.456], [8.649, 5.139, 10.559], [3.397, 0.503, 13.002], [7.483, 2.188, 10.087], [2.056, 1.378, 8.926], [1.229, 9.191, 10.269], [9.359, 8.34, 9.946], [2.045, 7.297, 20.304], [7.636, 10.114, 14.915], [5.39, 3.572, 11.102], [10.058, 4.281, 10.504], [3.636, 1.864, 12.166], [1.498, 8.148, 5.327], [10.365, 4.466, 8.914], [1.744, 3.204, 15.691], [6.758, 9.815, 5.696], [2.825, 8.132, 7.537], [6.223, 3.152, 9.781], [8.307, 6.558, 8.207], [2.994, 7.885, 5.93], [3.817, 8.31, 9.884], [2.972, 0.424, 9.817], [4.326, 3.324, 12.326], [8.932, 0.849, 6.746], [9.052, 7.167, 12.351], [9.318, 9.075, 5.429], [3.603, 5.219, 7.007], [0.397, 2.699, 6.999], [4.455, 2.186, 7.394], [5.073, 0.924, 6.557], [2.41, 6.83, 11.964], [0.668, 4.877, 11.44], [5.297, 2.321, 8.793], [10.45, 8.149, 7.536], [1.056, 3.74, 8.108], [6.793, 6.726, 10.433], [9.045, 8.014, 8.366], [8.076, 9.159, 7.788], [1.953, 6.133, 24.341], [4.623, 10.788, 14.015], [8.949, 6.133, 24.337], [8.914, 8.923, 19.016], [3.217, 3.434, 15.047], [1.803, 8.957, 18.988], [0.17, 10.217, 18.759], [7.253, 1.08, 20.263], [8.942, 3.323, 24.397], [1.948, 0.882, 24.347], [0.2, 2.174, 23.975], [0.204, 0.921, 22.391], [8.984, 3.621, 19.193], [8.955, 10.012, 22.877], [8.954, 0.884, 24.348], [0.199, 3.647, 22.588], [3.701, 7.422, 23.973], [5.617, 2.212, 20.016], [3.492, 5.446, 18.627], [5.45, 8.572, 24.4], [7.274, 6.159, 20.202], [5.446, 0.882, 24.333], [3.787, 1.227, 20.201], [7.209, 0.915, 22.39], [1.952, 4.76, 22.869], [5.277, 5.313, 20.662], [8.912, 4.954, 20.782], [8.988, 10.187, 20.711], [5.742, 2.762, 17.787], [5.246, 8.691, 16.94], [8.946, 4.758, 22.871], [7.187, 6.169, 22.391], [0.156, 6.323, 20.241], [5.493, 9.131, 18.767], [7.43, 4.922, 18.644], [5.444, 4.762, 22.873], [1.953, 3.325, 24.398], [6.937, 7.636, 18.91], [1.951, 8.575, 24.399], [10.535, 9.288, 12.446], [3.681, 10.298, 18.787], [8.883, 9.153, 17.021], [7.205, 8.893, 22.588], [8.969, 2.262, 20.664], [5.446, 6.13, 24.351], [8.899, 7.401, 20.447], [3.689, 0.913, 22.386], [2.291, 8.527, 17.227], [5.452, 10.004, 22.87], [5.443, 3.323, 24.398], [1.902, 10.244, 20.752], [3.702, 8.889, 22.58], [5.464, 10.275, 20.751], [3.696, 2.173, 23.967], [1.827, 3.35, 18.436], [3.698, 3.637, 22.572], [2.209, 4.961, 20.733], [7.2, 7.422, 23.975], [0.204, 8.893, 22.578], [0.205, 6.17, 22.386], [7.193, 3.643, 22.578], [0.234, 1.071, 20.281], [0.204, 7.426, 23.969], [1.952, 10.011, 22.871], [3.705, 6.166, 22.389], [6.704, 1.313, 14.554], [1.946, 2.238, 20.242], [3.798, 2.698, 18.529], [7.196, 2.176, 23.969], [8.956, 8.573, 24.4], [0.485, 2.711, 14.869], [0.23, 4.812, 18.977], [5.493, 4.167, 16.38], [9.417, 3.867, 13.708], [0.136, 7.667, 18.728], [9.77, 1.211, 16.494], [7.781, 1.591, 12.65], [6.45, 6.632, 16.433], [-0.014, 2.355, 18.575], [4.635, 5.84, 14.717], [7.208, 5.315, 13.046], [1.0, 6.844, 15.964], [5.625, 1.404, 16.422], [1.106, 5.378, 13.913], [3.963, 7.704, 13.403], [5.274, 3.354, 13.717], [7.652, 2.262, 18.419], [3.61, 6.08, 20.201], [4.364, 7.647, 19.856], [9.322, 0.293, 10.766], [7.452, 6.759, 12.188], [3.504, 10.425, 16.239], [7.214, 10.201, 18.802]]}, "run_times": ["melt and quench of 2 cells with the learned potential PET-MAD, 64 runs (165 atoms): 2,570 to 5,866 s each on 4 vCPUs (AMD EPYC, Intel Xeon).", "r²SCAN relaxation, 127 runs (165 atoms): 171 to 1,228 s each on 16 vCPUs (AMD EPYC, Intel Xeon).", "HSE06 single point, 4 runs (165 atoms): 699 to 2,235 s each on 16 vCPUs (AMD EPYC, Intel Xeon)."]}